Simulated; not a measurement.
{"fragment": "Mo(NH2)(CO)5", "formula": "MoC5H2NO5", "face": "β-Mo₂N(001)", "about": "Part of a network of reactions for the thermal atomic layer deposition of Mo2N on itself. The slab was cut from the crystal at rev-vdW-DF2's lattice (a = 4.244, c = 7.987 Å), and is 10.3 Å thick, with its lowest 67% of atoms held and Mo and N outermost. In rev-vdW-DF2 it had the lowest surface energy of 12 endings with the film's own formula, of 8 low-index faces that aren't polar, each in its smallest cell. In rev-vdW-DF2's tests of this slab with Cl, CO and an adatom, a finer k-mesh than the energies' moved an energy of adsorption by up to 0.03 eV (1.3%), a wider cell (where the site was the same) by 0.01 eV (0.4%), and more held layers by 0.01 eV (0.6%), where the percentages are of those energies' mean size. In rev-vdW-DF2 3.5% of the bulk crystal's phonon modes are imaginary, down to 125i cm⁻¹, so it may distort, though this slab didn't. By that functional's static energies this ending would take up more N wherever the film is stable, so a lone fragment here binds to a face that would probably be partly covered. Vibrations are taken on a rigid slab, so by the reduced mass the stretch of a bond to one of its N, other than H's, can be a quarter or more too low. The film is taken to be this form of the crystal, though it may grow in another, or be amorphous.", "method": "Plane-wave PAW DFT. rev-vdW-DF2 made the structures and vibrations, from starts that learned potentials proposed, and r²SCAN+rVV10, optB88-vdW and RPBE are single points on those structures. optB88-vdW is close kin to rev-vdW-DF2, so their agreement shows little, and RPBE has no dispersion, so it binds large fragments too weakly. A star marks what is adsorbed. Each fragment is alone in its cell on a clean face, where a film that grows is crowded and rough. Energies are electronic, with no zero-point energy unless they say so. The slab is Mo108N54, with its lowest 108 atoms held, in a cell of 1.62 nm² by 27.5 Å, with a dipole correction. Its k-mesh is 2×2 shifted for structures and 2×2 shifted for energies, which are extrapolated from a Gaussian smearing of 0.2 eV. Each energy had a search for lower electronic states. rev-vdW-DF2's also tested for a magnet, and the other methods have spin only where it found one. Free molecules and solids were relaxed in rev-vdW-DF2 too, in cells and meshes of their own, and each method has one cutoff for them and the slab. Atoms count as bonded within 1.22 times the sum of their covalent radii plus 0.1 Å, and hollows of different stacking aren't told apart. Wavenumbers are with the slab held still, so by the reduced mass the stretch of a bond to one of its atoms is too low, by up to about half where that atom is much the lighter.", "search": "The learned potential PET-MAD relaxed 112 starts, which were made by docking it at random sites. It then tried 96 changes to the lowest. Another learned potential relaxed 144 more starts. DFT relaxed 4 of the proposed structures.", "known_errors": ["Against 9 binding energies of H, O and small molecules on Ru, Rh and Ir, derived from measurements, the mean absolute error was 0.33 eV (29% of the mean size) in rev-vdW-DF2, 0.49 (43%) in r²SCAN+rVV10, 0.33 (29%) in optB88-vdW and 0.29 (25%) in RPBE. In rev-vdW-DF2, all of them were too strong. RPBE's error is mostly that of NH₃ and two alkanes, which it binds too weakly or not at all. In rev-vdW-DF2, 7 differences between them of over 0.2 eV (0.61 on average) were 25% off, and 100% had the right sign. So rev-vdW-DF2 missed our pass mark (0.2 eV and 25%, with differences under 50% off and 85% right in sign). Trends between faces are barely tested. No measured case had a halogen, a precursor or a large ligand, or was on Mo or a compound.", "In all 26 whole reactions that were checked against tabulated enthalpies (of metal halides, carbonyls and RuO₄), all four methods put the way from the gaseous precursor to the film too far uphill, by a mean 1.6 to 1.9 eV a molecule (47% to 57% of the mean size). Their spread doesn't show this error, and how it's shared among the steps is unknown.", "A random 75 early fragments were searched again, about three times as hard and from another seed. In rev-vdW-DF2 that found a state over 0.1 eV lower (3% of a mean formation energy) in 6 of them, by at most 0.8 eV. The larger ones among them had had about 50 to 65 starts on PET-MAD, where later ones have 112."], "first_starts_that_became_something_else_on_PET-MAD": {"Mo(NH2)(CO)4* + CO*": 44, "Mo(NH2)(CO)3* + 2 CO*": 14, "Mo(CO)5* + NH2*": 3, "Mo(OCCO)(NH2)(CO)3*": 3, "others": 2}, "formation_energy_eV": {"reaction": "Mo(solid) + 5 CH4(g) + 5 H2O(g) + NH3(g) → Mo(NH2)(CO)5* + 15.5 H2(g)", "rev-vdW-DF2": 5.95, "r²SCAN+rVV10": 6.75, "optB88-vdW": 5.31, "RPBE": 8.81, "range": "3.50 eV, 52% of their mean size (1.44 eV without RPBE)", "signs": "agree"}, "in_rev-vdW-DF2": {"bonded": "Mo to 2 Mo; C to 1 Mo; O to 1 Mo (×2); C to 2 Mo; N to 1 Mo", "bonds_to_the_slab_Å": {"Mo1–Mo(s)": [2.98, 3.05], "C2–Mo(s)": [2.08], "O3–Mo(s)": [2.2], "C4–Mo(s)": [2.02, 2.35], "O5–Mo(s)": [2.13], "N12–Mo(s)": [2.16]}, "own_bonds_Å": {"Mo1–C2": 2.18, "C2–O3": 1.25, "Mo1–C4": 2.24, "C4–O5": 1.26, "Mo1–C6": 1.96, "C6–O7": 1.19, "Mo1–C8": 2.01, "C8–O9": 1.16, "Mo1–C10": 2.02, "C10–O11": 1.15, "Mo1–N12": 2.39}, "bader_charge_e": -1.88, "bader_charges_e": {"Mo1": 1.37, "C2": 0.33, "O3": -1.15, "C4": 0.2, "O5": -1.11, "C6": 0.64, "O7": -1.19, "C8": 0.85, "O9": -1.11, "C10": 0.87, "O11": -1.1, "N12": -1.16}, "work_function_eV": {"clean": 4.16, "with_it": 4.67}, "d_band_centre_of_the_bonded_atoms_when_clean_eV": -0.32, "largest_move_of_a_slab_atom_Å": 0.3, "wavenumbers_cm-1": "37 44 63 85 86 97 122 137 146 161 181 213 298 313 342 355 383 392 394 406 418 424 443 445 459 499 512 527 529 550 574 592 769 823 1362 1387 1496 1700 1960 1998 3342 3422", "poses_and_their_eV_above_it_on_the_structures_mesh": [["Mo to 2 Mo; C to 1 Mo; O to 1 Mo (×2); C to 2 Mo; N to 1 Mo", 0.0], ["Mo to 2 Mo; C to 2 Mo (×2); O to 1 Mo (×2); N to 1 Mo", 0.0], ["Mo to 2 Mo; C to 2 Mo (×2); O to 1 Mo (×2); N to 1 Mo", 0.33]], "structure_Å": "Mo1 0.00 0.00 2.36; C2 1.77 -0.94 1.51; O3 2.66 -1.76 1.80; C4 -2.01 0.37 1.44; O5 -3.13 -0.11 1.77; C6 0.55 1.88 2.30; O7 0.87 3.02 2.15; C8 1.29 -0.38 3.85; O9 2.05 -0.55 4.71; C10 -1.25 0.33 3.91; O11 -1.93 0.49 4.84; N12 -0.92 -2.17 1.95; H13 -0.28 -2.86 2.36; H14 -1.80 -2.24 2.48; Mo(s) 1.04 -0.49 -0.38; Mo(s) -1.17 1.41 -0.07; Mo(s) 3.13 -2.53 -0.20; Mo(s) -3.32 -0.46 -0.32; Mo(s) -1.20 -2.51 -0.16"}, "run_times": ["a search for a fragment's poses with the learned potential PET-MAD (176 atoms): 3,857 s on 16 vCPUs (AMD EPYC).", "relaxations with a learned potential, and not DFT (176 atoms): 50 s on one shared H100.", "rev-vdW-DF2 relaxation of a slab, 5 runs (162 to 176 atoms): 446 to 1,206 s each on 16 vCPUs (AMD EPYC, Intel Xeon).", "rev-vdW-DF2 single point on a slab, with a search for lower electronic states, 4 runs (162 to 176 atoms): 73 to 1,882 s each on 16 vCPUs (AMD EPYC, Intel Xeon).", "r²SCAN+rVV10 single point on a slab, with a search for lower electronic states, 2 runs (162 to 176 atoms): 229 to 431 s each on 16 vCPUs (AMD EPYC, Intel Xeon).", "optB88-vdW single point on a slab, with a search for lower electronic states, 2 runs (162 to 176 atoms): 88 to 138 s each on 16 vCPUs (AMD EPYC, Intel Xeon).", "RPBE single point on a slab, with a search for lower electronic states, 2 runs (162 to 176 atoms): 68 to 96 s each on 16 vCPUs (AMD EPYC, Intel Xeon).", "rev-vdW-DF2 force constants of an adsorbate by finite differences in the DFT code, 3 runs (176 atoms): 1,328 to 3,085 s each on 16 vCPUs (AMD EPYC, Intel Xeon)."]}